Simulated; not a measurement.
{"formula": "KRhGeO4", "space_group": "Imma", "property": "relaxed structure and formation energy", "method": {"name": "r²SCAN", "program": "dft", "known_error": "On oxides and halides in our tests, it missed measured formation enthalpies by 0.07 eV per atom and volumes by 1% on average. Its competing phases and elements may have used any of our builds. Put on one zero, their energies agreed within 0.13 meV per atom in nine of ten, but about one magnetic run in fifty ended in another state."}, "notes": ["The hull is built from a list of measured and predicted phases of these elements, in the same method. Most of those were relaxed by a learned potential and then loosely by DFT, which in a few left the potential's cell as it was.", "In our tests the cohesive energies of 22 transition metals missed by 0.4 eV per atom on average, and a compound carries its elements' errors in proportion.", "A label such as O1 counts that element's sites, in the structure's order.", "The formation energy is relative to bcc K, fcc Rh, diamond Ge and O₂ molecules.", "Our list of phases has no other structure of this formula, so none was compared.", "In our tests on compounds of Rh, Ir, Pd, Pt or Au with oxygen or a halogen, the gap in r²SCAN was typically 30 to 50% narrower than HSE06's, which may itself be too wide."], "structure": {"cell": {"a": 5.902, "b": 6.831, "c": 8.542}, "sites": [["K", "4e", 0, 0.25, 0.6643], ["Rh", "4a", 0, 0, 0], ["Ge", "4c", 0.25, 0.25, 0.25], ["O", "8h", 0, 0.0681, 0.2391], ["O", "8i", 0.2106, 0.25, 0.0289]], "relaxed_in": "r²SCAN", "before_relaxation": {"source": "a guess, made by putting other elements into a known structure and scaling its cell", "space_group": "Imma", "cell": {"a": 6.154, "b": 6.45, "c": 8.883}, "sites": [["K", "4e", 0, 0.25, 0.6243], ["Rh", "4a", 0, 0, 0], ["Ge", "4c", 0.25, 0.25, 0.25], ["O", "8h", 0, 0.0346, 0.244], ["O", "8i", 0.2323, 0.25, 0.0246]]}}, "values": {"formation_energy_eV_per_atom": -1.408, "energy_above_hull_meV_per_atom": 171, "cohesive_energy_eV_per_atom": 4.48, "band_gap_eV": 1.65, "gap_is_direct": false, "least_direct_gap_eV": 1.7, "density_g_per_cm3": 5.37, "volume_Å3_per_atom": 12.3, "magnetic_order": "none", "dimensions_of_bonding": 3, "is_polar": false, "nearest_neighbours_Å": {"Ge–O": 1.9, "Rh–O": 2.1, "K–O": 2.32}, "neighbours": {"K": "4 O (2 at 2.32 and 2 at 2.37 Å) [KO₄, with angles of 92, 104 and 138°]", "Rh": "6 O (2 at 2.10 and 4 at 2.13 Å)", "Ge": "6 O (2 at 1.90 and 4 at 1.93 Å) [GeO₆ octahedron, angles 80 to 100°]", "O1": "2 Ge at 1.93 Å, 1 Rh at 2.10 Å and 1 K at 2.32 Å", "O2": "1 Ge at 1.90 Å, 2 Rh at 2.13 Å and 1 K at 2.37 Å"}, "shortest_distances_of_other_pairs_Å": {"Ge–Ge": 2.95, "Rh–Ge": 3.11, "K–K": 3.29, "K–Rh": 3.34, "Rh–Rh": 3.42, "K–Ge": 3.79}, "lowest_mixture_of_other_formulas": [{"formula": "K2Rh2GeO6", "space_group": "C2/m", "share_of_atoms": 0.429, "formation_energy_eV_per_atom": -1.491, "structure_is_by_analogy": true}, {"formula": "K2Ge4O9", "space_group": "P-3c1", "share_of_atoms": 0.39, "formation_energy_eV_per_atom": -1.929}, {"formula": "KRh4O8", "space_group": "I4/m", "share_of_atoms": 0.169, "formation_energy_eV_per_atom": -1.118, "structure_is_from": "Alexandria"}, {"formula": "Rh", "share_of_atoms": 0.013}], "energy_above_that_mixture_meV_per_atom": 171}, "notes_on_the_results": {"notes": ["DFT reaches this structure both by itself and after a learned potential has taken the relaxation's first steps. No distortion of lower symmetry was looked for, except any that an order of spins or orbitals brings, so the crystal may be unstable against one.", "Through its 6 O, Rh shares edges with 2 Rh and 4 Ge. Through its 6 O, Ge shares edges with 4 Rh and 2 Ge. That count leaves out K.", "No moments survive from a start with parallel spins.", "The band gap is indirect, from a point near k = (0.47, 0.27, 0.48) to the zone-boundary point k = (0.5, 0, 0.5). At their nearest, the two edges' k-points lie 0.25 Å⁻¹ apart. The least direct gap lies at the zone-boundary point k = (0.5, 0, 0.5). Here k is in the reciprocal axes of the conventional cell."]}, "run_times": {"relaxation_and_ground_state": ["The learned potential PET-MAD, first guess at the structure, which DFT may not use (14 atoms): 10 s on 4 vCPUs (AMD EPYC).", "r²SCAN single point, 3 runs (14 atoms): from 17 s to 19 s (both of those: 4×4×4 k-mesh, spin-polarised) on 4 vCPUs (Intel Xeon), summing to 53 s.", "r²SCAN relaxation, 2 runs (14 atoms): 14 s (4×4×4 k-mesh, 5 steps) and 17 s (45 k-points, 8 steps) on 4 vCPUs (Intel Xeon).", "r²SCAN single point with band energies, 3 runs (14 atoms, 4×4×4 k-mesh): from 11 s (bands at 45 k-points) to 18 s (bands at 75 k-points) on 4 vCPUs (Intel Xeon), summing to 42 s.", "Together these used 9.1 vCPU-minutes."]}}